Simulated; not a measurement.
{"formula": "Er2(C2O4)(HPO3)2·4H2O", "space_group": "P-1", "property": "elastic stiffness", "method": {"name": "r²SCAN, from the stresses under strains of about 1% with the atoms relaxed, at 0 K", "program": "our DFT code", "known_error": "In our tests of r²SCAN on semiconductors and insulators without moments, the bulk modulus was typically 6% from the measured one (167 crystals), and the shear modulus 4%, mostly too high (57)."}, "notes": ["The constants are the independent ones, in Voigt's notation, with x along a and y in the plane of a and b.", "The first three moduli are a polycrystal's, as Hill's means of Reuss's and Voigt's bounds, and they give the sound speeds and the Debye temperature. The hydrostatic bulk modulus is a single crystal's, in the limit of zero pressure. The minimum conductivity is Cahill's estimate of what vibrations alone would carry in the same solid fully disordered, at high temperature, and isn't the crystal's.", "An elastically stable crystal can still have unstable vibrations.", "With 4f held in the core, any softening from those electrons' order or their response to a strain is left out. In our tests on 19 such crystals of trivalent lanthanides, eight of them elements, the bulk modulus was typically 4% from the measured one.", "The remaining notes are on the crystal's structure and ground state.", "Er is calculated as trivalent, with its 4f electrons held in the core, so their moment and levels are left out. Its PAW file is pslibrary's, regenerated with an added f projector that was set by agreement with VASP.", "The gap in r²SCAN is usually too narrow, but the 4f levels that are left out, above all Pr's and Tb's, can really lie inside a wide gap, and make the real one narrower still."], "structure": {"cell": {"a": 6.395, "b": 6.801, "c": 7.5, "alpha": 110.76, "beta": 94.67, "gamma": 91}, "sites": [["Er", "2i", 0.1228, 0.2211, 0.4338], ["H", "2i", 0.1655, 0.5162, 0.8169], ["H", "2i", 0.275, 0.3202, 0.8519], ["H", "2i", 0.391, 0.7094, 0.2957], ["H", "2i", 0.5465, 0.152, 0.9314], ["H", "2i", 0.5435, 0.7628, 0.8722], ["C", "2i", 0.0646, 0.9074, 0.0011], ["P", "2i", 0.3327, 0.747, 0.4794], ["O", "2i", 0.0597, 0.7553, 0.8448], ["O", "2i", 0.1642, 0.9227, 0.1559], ["O", "2i", 0.1796, 0.5671, 0.4702], ["O", "2i", 0.1987, 0.9428, 0.5371], ["O", "2i", 0.2002, 0.3688, 0.7567], ["O", "2i", 0.4229, 0.212, 0.9926], ["O", "2i", 0.4672, 0.2289, 0.3897]], "relaxed_in": "r²SCAN", "starting_structure": "a measured one from the Crystallography Open Database"}, "values": {"bulk_modulus_GPa": 51.9, "shear_modulus_GPa": 27.0, "young_modulus_GPa": 69.0, "poisson_ratio": 0.28, "elastically_stable": true, "elastic_constants_GPa": {"C11": 125, "C12": 29.9, "C13": 29.3, "C22": 132, "C23": 33.4, "C33": 82.0, "C44": 22.3, "C55": 18.2, "C66": 31.5, "C14": -0.4, "C15": 6.0, "C16": -8.5, "C24": 9.0, "C25": 2.7, "C26": -15.3, "C34": 7.9, "C35": 13.7, "C36": -3.2, "C45": -4.9, "C46": 0.1, "C56": 1.4}, "density_g_per_cm3": 3.58, "hydrostatic_bulk_modulus_GPa": 45.6, "bulk_modulus_bounds_GPa": [45.6, 58.2], "shear_modulus_bounds_GPa": [23.1, 30.8], "universal_anisotropy_index": 1.9, "bulk_over_shear_modulus": 1.93, "young_moduli_along_x_y_z_GPa": [110, 108, 57.1], "linear_compressibilities_along_x_y_z_per_TPa": [5.06, 5.02, 11.8], "longitudinal_sound_speed_km_per_s": 4.95, "transverse_sound_speed_km_per_s": 2.74, "mean_sound_speed_km_per_s": 3.06, "debye_temperature_K": 421, "minimum_lattice_thermal_conductivity_W_per_m_K": 1.2}, "ground_state": {"method": "r²SCAN", "program": "our DFT code", "energy_above_hull_meV_per_atom": 114, "magnetic_order_without_4f_moments": "none"}, "run_times": {"this_property": ["Our DFT code, r²SCAN relaxation in a fixed cell for the elastic constants, 13 runs (30 atoms, 72 k-points): from 11 s (1 step) to 34 s (7 steps) on 16 vCPUs (AMD EPYC), summing to 5.8 min."]}}